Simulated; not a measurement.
{"formula": "Rb3La2NpTe6", "space_group": "C2/m", "property": "magnetic ordering temperature, exchange couplings and magnons", "method": {"name": "r²SCAN+rVV10 fit to collinear orders' energies, with a classical Monte Carlo", "program": "The DFT code and UppASD 6.0.2", "known_error": "Our tests had too few crystals with such spins to give its error."}, "notes": ["These values belong to the calculated collinear order, which may well not be the real one, and another order would have others.", "The couplings are from the energies of collinear orders, with the relaxed crystal held. 10 runs were made, in cells of up to 24 atoms. The k-meshes have 12 points.", "The Curie–Weiss temperature is much rougher than an ordering temperature, and can have the wrong sign where couplings compete.", "With the same couplings, quantum spins S would have mean-field and Curie–Weiss temperatures (S + 1)/S times as large as these classical ones.", "The remaining notes are on the crystal's structure and ground state.", "A partly filled 5f shell has several states in r²SCAN, and a calculation can end in one that is up to 0.1 eV per atom above the lowest, with another gap and another ranking of the magnetic orders.", "The ground state's moments on neptunium are the spins alone, without the orbital moments that spin–orbit coupling brings. The real moments on neptunium, and their order, may be quite different, or they may vanish.", "With moments on an open 5f shell, the gap in r²SCAN+rVV10 was typically one to two thirds of HSE06's in our tests, both without spin–orbit coupling, which may narrow them.", "With spin–orbit coupling a gap in r²SCAN+rVV10 is usually too narrow, so it needn't be nearer the real one than the gap without.", "r²SCAN+rVV10 can choose the wrong magnetic order, or give one to a crystal that really has none."], "caution": "Some of these results are doubtful; see the notes after them.", "structure": {"cell": {"a": 8.111, "b": 14.023, "c": 8.84, "beta": 107.73}, "sites": [["Rb", "2a", 0, 0, 0], ["Rb", "4g", 0, 0.3318, 0], ["La", "4h", 0, 0.1663, 0.5], ["Np", "2d", 0, 0.5, 0.5], ["Te", "4i", 0.2412, 0, 0.7092], ["Te", "8j", 0.2341, 0.3359, 0.7087]], "relaxed_in": "r²SCAN+rVV10", "starting_structure": "a calculated one from the Alexandria database"}, "values": {"curie_temperature_K": null}, "ground_state": {"method": "r²SCAN+rVV10", "program": "dft", "energy_above_hull_meV_per_atom": 1, "magnetic_order": "ferromagnetic", "kind_of_order_is_decided_in_this_method": false}, "notes_on_the_results": {"notes": ["Because of the f moments of Np, none of the figures below is given as a value.", "They are fitted to E = −Σ J e·e over pairs of unit vectors, so a positive J favours parallel spins. There are 3 couplings, out to 8.8 Å, which take in those of longer bonds. Of the couplings, 2 are too small to tell from none, and taken as none. The fit misses the energies by 0.01 meV per spin, where those energies span 0.18 meV per spin. The spins are Np 4.0 μB, by the orders' net moments. Spin–orbit coupling is left out, and the functional describes the f moments of Np badly, so what follows may be far from the truth. One of the orders lies 0.18 meV per spin below the calculated order.", "The chief couplings in meV, each with the first atom's number of such neighbours: Np–Np −0.04 (4 at 8.10 Å).", "All of one atom's couplings add up to: Np −0.17 meV.", "Cooled in UppASD, the model ends in a spiral or canted state, 0.17 meV per spin below this order. In that state the Np–Np pairs at 8.10 Å that are parallel in this order have a mean cosine of −1.00.", "In a classical Monte Carlo (UppASD) the cooled state orders at 0.28 K, against 0.67 K in mean field. That state isn't the collinear order that was calculated. In one direction its order has next to no stiffness, since its layers or chains are hardly coupled or since couplings cancel, and a lone layer or chain of such spins never quite orders. So the Monte Carlo's figure is only an estimate: the temperature at which the order spreads across the finite sample that was simulated, or across one of its layers. Whether and where the real crystal orders would depend on its anisotropy and on quantum fluctuations, which are left out. The Curie–Weiss temperature is −0.67 K for these classical spins.", "The remaining notes are on the crystal's structure and ground state.", "The magnetic order is undecided, since the lowest states are too close to rank with confidence. The spins lie 8.1 Å or more apart and hardly couple, so they would be paramagnetic at all but the lowest temperatures.", "The gap depends on the order: in r²SCAN+rVV10 and on the same k-points, another state, with opposed spins and no net moment, has a gap that is 0.13 eV wider."]}, "run_times": {"this_property": ["r²SCAN+rVV10 single point, 10 runs (24 atoms, 12 k-points, spin-polarised): 1.8 to 3.7 min each on 16 vCPUs (Intel Xeon), summing to 26 min.", "UppASD, classical Heisenberg Monte Carlo temperature scan with the model's ground state (1 spin and 2 couplings per cell, supercells of some thousands of spins): 59 s on 16 vCPUs (AMD EPYC).", "Together these used 7.2 vCPU-hours."]}}